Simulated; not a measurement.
{"formula": "C12H9Cl5FeN3P3", "space_group": "P2_1/m", "property": "electric field gradients and quadrupole couplings", "method": {"name": "r²SCAN+rVV10", "program": "dft", "known_error": "In our tests on 74 crystals, 83 quadrupole couplings of various elements lay typically 10% from the measured ones, and within 25% four times in five, though small ones can be far off."}, "notes": ["The gradients are for atoms at rest. Vzz is the tensor's principal value of largest size. A coupling is the size of eQVzz/h, for the isotope's tabulated quadrupole moment Q (Stone, IAEA, INDC(NDS)-0833, 2021). A site's number counts its element's sites in the structure's order.", "Our tests had no ²H, and no ¹⁴N in a molecule. Where water or a CH₃, NH₃ or NH₄ group turns, a measured coupling is an average, and can be far smaller.", "The remaining notes are on the crystal's structure and ground state.", "In a crystal of molecules, the gap in r²SCAN+rVV10 was typically 35 to 45% narrower than by G₀W₀ in our tests."], "caution": "Some of these results are doubtful; see the notes after them.", "values": {"sites": {"Fe": {"Vzz_1e21_V_per_m2": 10.6, "asymmetry": 0.31}, "C1": {"Vzz_1e21_V_per_m2": 2.19, "asymmetry": 0.17}, "C2": {"Vzz_1e21_V_per_m2": 1.26, "asymmetry": 1.0}, "C3": {"Vzz_1e21_V_per_m2": -3.46, "asymmetry": 0.03}, "C4": {"Vzz_1e21_V_per_m2": 0.98, "asymmetry": 0.62}, "C5": {"Vzz_1e21_V_per_m2": 2.18, "asymmetry": 0.38}, "C6": {"Vzz_1e21_V_per_m2": -1.43, "asymmetry": 0.99}, "C7": {"Vzz_1e21_V_per_m2": 2.1, "asymmetry": 0.29}, "C8": {"Vzz_1e21_V_per_m2": 2.21, "asymmetry": 0.37}, "P1": {"Vzz_1e21_V_per_m2": 6.04, "asymmetry": 0.34}, "P2": {"Vzz_1e21_V_per_m2": -4.93, "asymmetry": 0.96}, "N1": {"Vzz_1e21_V_per_m2": 5.89, "asymmetry": 0.26, "isotope": "14N", "quadrupole_coupling_size_MHz": 2.91, "highest_NQR_line_MHz": 2.38}, "N2": {"Vzz_1e21_V_per_m2": 5.74, "asymmetry": 0.32, "isotope": "14N", "quadrupole_coupling_size_MHz": 2.84, "highest_NQR_line_MHz": 2.35}, "H1": {"Vzz_1e21_V_per_m2": 2.93, "asymmetry": 0.05, "isotope": "2H", "quadrupole_coupling_size_MHz": 0.202, "highest_NQR_line_MHz": 0.154}, "H2": {"Vzz_1e21_V_per_m2": 2.92, "asymmetry": 0.06, "isotope": "2H", "quadrupole_coupling_size_MHz": 0.202, "highest_NQR_line_MHz": 0.154}, "H3": {"Vzz_1e21_V_per_m2": 2.95, "asymmetry": 0.06, "isotope": "2H", "quadrupole_coupling_size_MHz": 0.204, "highest_NQR_line_MHz": 0.156}, "H4": {"Vzz_1e21_V_per_m2": 2.99, "asymmetry": 0.05, "isotope": "2H", "quadrupole_coupling_size_MHz": 0.207, "highest_NQR_line_MHz": 0.157}, "H5": {"Vzz_1e21_V_per_m2": 2.95, "asymmetry": 0.05, "isotope": "2H", "quadrupole_coupling_size_MHz": 0.204, "highest_NQR_line_MHz": 0.155}, "Cl1": {"Vzz_1e21_V_per_m2": 25.4, "asymmetry": 0.01, "Vzz_axis": "towards a neighbouring P", "isotope": "35Cl", "quadrupole_coupling_size_MHz": 50.2, "highest_NQR_line_MHz": 25.1}, "Cl2": {"Vzz_1e21_V_per_m2": 28.3, "asymmetry": 0.03, "Vzz_axis": "towards a neighbouring P", "isotope": "35Cl", "quadrupole_coupling_size_MHz": 55.9, "highest_NQR_line_MHz": 27.9}, "Cl3": {"Vzz_1e21_V_per_m2": 28.8, "asymmetry": 0.01, "Vzz_axis": "towards a neighbouring P", "isotope": "35Cl", "quadrupole_coupling_size_MHz": 56.8, "highest_NQR_line_MHz": 28.4}}}, "structure": {"cell": {"a": 8.073, "b": 8.975, "c": 13.247, "beta": 106.02}, "sites": [["Fe", "2e", 0.1476, 0.25, 0.4278], ["C", "2e", 0.3137, 0.25, 0.5762], ["C", "2e", 0.8125, 0.25, 0.6101], ["C", "2e", 0.855, 0.25, 0.5286], ["C", "2e", 0.9003, 0.25, 0.4343], ["C", "4f", 0.0112, 0.6706, 0.709], ["C", "4f", 0.0627, 0.6199, 0.6205], ["C", "4f", 0.3395, 0.1215, 0.5191], ["C", "4f", 0.3819, 0.1706, 0.4268], ["P", "2e", 0.8132, 0.25, 0.7388], ["P", "4f", 0.3764, 0.5967, 0.15], ["N", "2e", 0.5563, 0.25, 0.8833], ["N", "4f", 0.2638, 0.5987, 0.2305], ["H", "2e", 0.2746, 0.25, 0.648], ["H", "4f", 0.0295, 0.1, 0.2363], ["H", "4f", 0.0736, 0.5056, 0.5977], ["H", "4f", 0.3266, 0.0069, 0.5402], ["H", "4f", 0.4008, 0.0993, 0.3655], ["Cl", "2e", 0.0733, 0.25, 0.8138], ["Cl", "4f", 0.2491, 0.0149, 0.02], ["Cl", "4f", 0.4202, 0.5365, 0.792]], "relaxed_in": "r²SCAN+rVV10", "starting_structure": "a measured one from the Crystallography Open Database"}, "ground_state": {"method": "r²SCAN+rVV10", "program": "dft", "energy_above_hull_meV_per_atom": 311, "magnetic_order": "none"}, "notes_on_the_results": {"notes": ["By Löwdin's projections, Cl1's p orbital along the axis of Vzz holds 1.47 electrons, and the two across it 1.93 each on average; Cl2's p orbital along the axis of Vzz holds 1.42 electrons, and the two across it 1.92 each on average; Cl3's p orbital along the axis of Vzz holds 1.41 electrons, and the two across it 1.92 each on average. These counts move charge from anions to cations, so they compare only between sites with like neighbours, and to about 0.03 electron. In our tests such counts followed large changes of a gradient, but not always those of about 10%.", "Where the asymmetry is near 1, Vzz's sign and axis say little."]}, "run_times": {"this_property": ["r²SCAN+rVV10 single point with electric field gradients (66 atoms, 54 k-points): 47 s on 16 vCPUs (AMD EPYC).", "r²SCAN+rVV10 single point (66 atoms, 54 k-points): 43 s on 16 vCPUs (AMD EPYC).", "Together these used 24 vCPU-minutes."]}}